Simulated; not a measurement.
{"material": "amorphous W₇₄P₁₈Pt₈", "nominal_atomic_percent": {"P": 18.0, "Pt": 8.0, "W": 74.0}, "how_its_cells_were_made": "The learned potential PET-MAD-S 1.6 cooled 6 melts of about 100 atoms (starting temperature 2900 to 3600 K) at 32 to 40 K/ps, with its pressure corrected to DFT's, to 45% of their starting temperature, and then to 300 K in a few ps. VASP, in r²SCAN at one k-point, without spin, then relaxed each glass's atoms and volume at 0 K. So fast a quench leaves more disorder than a real glass has, and the composition may really crystallise or unmix.", "cell": "Number 6 of 6. One cell's values scatter about the glass's.", "atoms_in_the_cell": {"P": 18, "Pt": 8, "W": 74}, "structure": {"method": "A learned potential's quench, relaxed in r²SCAN by VASP.", "cubic_cell_side_angstrom": 11.623, "positions_angstrom": {"P": [[10.13, 7.46, 4.24], [6.23, 6.92, 7.77], [0.59, 10.39, 1.91], [1.57, 4.81, 0.9], [4.49, 1.19, 8.42], [6.22, 6.01, 11.33], [0.06, 0.43, 10.47], [6.69, 6.17, 3.43], [2.28, 10.55, 7.53], [0.49, 8.57, 10.63], [4.47, 7.17, 1.36], [8.4, 3.65, 1.51], [7.61, 4.34, 6.47], [3.24, 3.7, 6.27], [10.82, 4.43, 3.63], [4.29, 10.41, 3.1], [5.21, 9.06, 9.99], [10.73, 7.97, 7.79]], "Pt": [[4.86, 4.2, 9.16], [2.37, 11.22, 0.46], [9.91, 3.56, 10.01], [10.26, 1.36, 5.69], [5.82, 9.91, 5.16], [6.96, 10.72, 9.19], [4.9, 3.31, 1.95], [4.49, 7.78, 6.56]], "W": [[9.46, 7.75, 11.48], [0.23, 4.37, 8.32], [4.85, 7.88, 3.64], [5.5, 3.02, 6.64], [9.54, 2.24, 3.18], [2.27, 2.56, 1.44], [11.59, 10.33, 8.69], [1.09, 6.97, 8.93], [9.13, 0.48, 10.06], [8.53, 6.79, 6.93], [7.81, 2.11, 5.27], [1.3, 8.58, 6.84], [0.79, 2.73, 10.75], [11.52, 1.03, 1.27], [3.4, 0.84, 6.26], [6.75, 0.63, 0.07], [7.22, 7.62, 9.86], [8.73, 5.37, 4.64], [4.74, 9.58, 0.76], [9.21, 9.19, 9.15], [0.54, 2.19, 3.71], [11.61, 8.16, 1.32], [2.22, 0.44, 9.35], [0.67, 6.27, 2.91], [6.53, 3.4, 11.44], [2.61, 8.75, 2.36], [7.75, 8.2, 4.31], [9.98, 9.32, 5.94], [7.06, 1.8, 2.5], [10.53, 3.88, 6.08], [6.39, 0.48, 6.79], [4.62, 10.29, 7.75], [9.35, 9.23, 2.58], [8.49, 5.35, 11.44], [7.4, 4.82, 8.84], [2.72, 9.16, 9.7], [11.47, 6.42, 6.06], [6.72, 10.45, 2.51], [3.18, 5.44, 2.66], [8.65, 2.56, 7.85], [7.76, 9.8, 11.6], [2.75, 5.81, 7.35], [4.39, 5.48, 4.9], [0.49, 9.03, 4.07], [9.09, 11.37, 7.39], [8.96, 0.1, 1.61], [2.33, 7.24, 0.06], [7.01, 7.63, 1.43], [7.33, 9.12, 7.02], [9.87, 6.18, 9.11], [1.17, 2.26, 6.27], [4.58, 11.41, 10.47], [10.8, 11.35, 3.69], [2.22, 0.14, 3.29], [3.12, 9.91, 5.23], [10.46, 10.23, 11.52], [3.87, 2.31, 10.9], [2.57, 2.87, 8.39], [4.49, 0.72, 1.62], [6.26, 3.87, 4.18], [4.09, 6.9, 9.36], [0.68, 11.3, 5.94], [8.2, 11.21, 4.65], [5.27, 0.9, 4.29], [1.43, 4.7, 4.92], [6.6, 1.87, 9.32], [2.41, 7.28, 4.83], [4.19, 5.04, 0.17], [11.41, 5.84, 11.22], [10.88, 3.74, 1.19], [9.49, 6.29, 2.16], [11.19, 1.57, 8.34], [2.3, 4.85, 10.07], [3.27, 2.78, 4.07]]}}, "density": {"method": "The volume that VASP's r²SCAN gave after the learned potential's quench.", "known_error": "Against 31 measured amorphous metals it was 3% high on average, and its root-mean-square error in a change was 9%.", "g_per_cm3": 16.6}, "resistivity": {"method": "Calculated by the Kubo–Greenwood formula, in r²SCAN without spin, by our plane-wave PAW DFT code, at 500 eV on a shifted 3×3×3 mesh. The formula's delta function is broadened to a half-width of 0.1 eV at 1/e of its height. The conductivity is averaged over the axes. The structure is VASP's relaxed one, with no thermal motion, so the temperature enters only by the Fermi function. Spin–orbit coupling, localisation beyond the cell, and a real sample's impurities, voids and surfaces are left out.", "known_error": "It narrowly missed our bar on 93 measured amorphous metals with under 40% of Mn, Fe and Co. It was about 10% low on average, and the root-mean-square error of the logarithm was 26% (32% among films), against 53% for one constant. By a split made afterwards, the 71 that are based on transition metals give 21% against 28%, with 83% of clearly different pairs in the right order, where our bar is 85%. All ten that measure over 300 µΩ cm came out at 0.4 to 0.7 of that. Only one of the 93 held nitrogen, and none was a boride or phosphide of an early transition metal.", "at_300_k_microohm_cm": 175.0, "at_other_broadenings_microohm_cm": {"0.05 eV": 180.0, "0.2 eV": 158.0, "0.4 eV": 153.0}, "notes_on_the_results": {"cautions": ["Among the checked alloys that were calculated at 100 to 200 µΩ cm, one constant did as well as this method (22%), so a small difference from another such alloy may not be real."]}}, "density_of_states": {"method": "Our sums over the same levels, in r²SCAN without spin, by our plane-wave PAW DFT code, each broadened by exp(−x²/s²) with s = 0.15 eV, and counting both spins.", "known_error": "It wasn't checked against measurements. A measured Sommerfeld coefficient is larger than the bare one, by the electrons' coupling to vibrations and spins.", "at_the_fermi_level_per_ev_and_atom": 0.57}, "run_times": ["r²SCAN ground state and Kubo–Greenwood sums in our DFT code (100 atoms): 253 s on 16 vCPUs (AMD EPYC)."]}